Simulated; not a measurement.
{"formula": "LaAg2Ga2", "space_group": "P4/nmm", "property": "relaxed structure and formation energy", "method": {"name": "r²SCAN", "program": "dft", "known_error": "On alloys and other crystals with few anions or none in our tests, it missed measured formation enthalpies by 0.05 eV per atom and volumes by 1.5% on average. Its competing phases and elements may have used any of our builds. Put on one zero, their energies agreed within 0.13 meV per atom in nine of ten, but about one magnetic run in fifty ended in another state."}, "notes": ["A learned potential took the relaxation's first steps, and DFT finished it. No distortion of lower symmetry was looked for, except any that an order of spins or orbitals brings, so the crystal may be unstable against one.", "The hull is built from a list of measured and predicted phases of these elements, in the same method. Most of those were relaxed by a learned potential and then loosely by DFT, which in a few left the potential's cell as it was.", "In our tests the cohesive energies of 22 transition metals missed by 0.4 eV per atom on average, and a compound carries its elements' errors in proportion.", "The states at the Fermi level are averaged over about 0.1 eV.", "A label such as Ag1 counts that element's sites, in the structure's order.", "The formation energy is relative to double hcp La, fcc Ag and α-Ga."], "values": {"formation_energy_eV_per_atom": -0.42, "energy_above_hull_meV_per_atom": 72, "cohesive_energy_eV_per_atom": 3.49, "band_gap_eV": 0.0, "states_at_fermi_level_per_eV_per_atom": 0.61, "unenhanced_sommerfeld_coefficient_mJ_per_K2_per_mol_of_atoms": 1.43, "density_g_per_cm3": 7.75, "volume_Å3_per_atom": 21.16, "magnetic_order": "none", "dimensions_of_bonding": 3, "is_polar": false, "nearest_neighbours_Å": {"Ag–Ga": 2.55, "La–Ag": 3.38}, "neighbours": {"La": "8 Ag (4 at 3.38 and 4 at 3.50 Å) and 8 Ga (4 at 3.39 and 4 at 3.47 Å)", "Ag1": "4 Ga at 2.64 Å, 4 Ag at 3.14 Å and 4 La at 3.50 Å [distorted cuboctahedron]", "Ag2": "5 Ga (1 at 2.55 and 4 at 2.62 Å) and 4 La at 3.38 Å", "Ga1": "4 Ag at 2.62 Å, 4 Ga at 3.14 Å and 4 La at 3.47 Å", "Ga2": "5 Ag (1 at 2.55 and 4 at 2.64 Å) and 4 La at 3.39 Å"}, "lowest_mixture_of_other_formulas": [{"formula": "LaGa2", "space_group": "P6/mmm", "share_of_atoms": 0.6, "formation_energy_eV_per_atom": -0.819, "structure_is_from": "the Materials Project"}, {"formula": "Ag", "share_of_atoms": 0.4}], "energy_above_that_mixture_meV_per_atom": 72}, "structure": {"origin_choice": 2, "cell": {"a": 4.434, "c": 10.764}, "sites": [["La", "2c", 0.25, 0.25, 0.2519], ["Ag", "2a", 0.75, 0.25, 0], ["Ag", "2c", 0.25, 0.25, 0.6305], ["Ga", "2b", 0.75, 0.25, 0.5], ["Ga", "2c", 0.25, 0.25, 0.8671]], "relaxed_in": "r²SCAN", "before_relaxation": {"source": "a calculated one from the Open Quantum Materials Database", "space_group": "P4/nmm", "origin_choice": 2, "cell": {"a": 4.495, "c": 10.701}, "sites": [["La", "2c", 0.25, 0.25, 0.2508], ["Ag", "2a", 0.75, 0.25, 0], ["Ag", "2c", 0.25, 0.25, 0.6304], ["Ga", "2b", 0.75, 0.25, 0.5], ["Ga", "2c", 0.25, 0.25, 0.8679]]}}, "notes_on_the_results": {"notes": ["Another structure of this formula, one from Alexandria in space group I4/mmm, lies 38 meV per atom below the crystal. That structure has a formation energy of −0.458 eV per atom and 21.1 Å³ per atom, and is listed with 5 atoms in its primitive cell. On its own mesh of k-points, that structure's gap is zero in r²SCAN.", "No lower state came from starting with parallel or opposed spins."]}, "run_times": {"relaxation_and_ground_state": ["The learned potential PET-MAD, first guess at the structure, which DFT may not use (10 atoms): 11 s on 4 vCPUs (AMD EPYC).", "r²SCAN single point, 9 runs: from 9 s (10 atoms, 144 k-points, light settings) to 49 s (20 atoms, 72 k-points, spin-polarised, light settings) on 4 vCPUs, summing to 3.7 min.", "r²SCAN single point, 2 runs (20 atoms, 72 k-points, spin-polarised, light settings): 20 to 27 s each on 16 vCPUs (Intel Xeon).", "r²SCAN relaxation, 2 runs (10 atoms): 8 s (196 k-points, 5 steps) and 14 s (432 k-points, 4 steps) on 16 vCPUs (Intel Xeon).", "r²SCAN single point with band energies (10 atoms, 200 k-points, bands at 121 k-points): 13 s on 16 vCPUs (Intel Xeon).", "Together these used 37 vCPU-minutes."]}}